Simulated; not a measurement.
{"formula": "HfNiRhAu", "space_group": "Pmmm", "property": "optical response and colour of a metal", "method": {"name": "r²SCAN", "program": "dft", "known_error": "In our tests on 21 metals, its reflectance near 633 nm missed the measured one by 4 percentage points in the median, but by 19 to 28 in copper, TiN and AuAl₂, and in an earlier test by 38 in VN."}, "notes": ["The spectrum is that of independent particles, without local fields or spin–orbit coupling. The free electrons' damping isn't calculated, but taken as 0.1 eV. The transitions between bands are smeared by 0.1 eV, and their lifetimes, which would smooth peaks and dips, are left out.", "A reflectance is a flat surface's at normal incidence, and the colour is that of its mirror reflection in daylight. They and ε are means over polarisations. The film is free-standing and has that mean ε, and the sunlight is AM1.5G. The sphere is far smaller than the wavelength, and a value for a range is a mean over photon energy.", "r²SCAN puts the filled d bands of Au too high, so any transitions from them begin too low, in a true metal by some tenths of an eV.", "The lowest plasmon is taken as the first energy at which ε₁ rises through zero with an ε₂ under 2, or under 5 if that zero is sharp. The strongest peak of energy loss can lie far higher. Over 8 eV ε₁ often grazes zero, so the plasmon can be many eV wide, and another zero could have counted. Its energy hasn't been tested against measurement."], "values": {"unscreened_plasma_energy_of_free_electrons_eV": 2.49, "least_unscreened_plasma_energy_over_polarisations_eV": 2.31, "polarisation_of_plasmon_and_onset": "along c", "lowest_plasmon_eV": 13.47, "interband_onset_eV": null, "reflectance_percent": {"450 nm": 60, "550 nm": 60, "633 nm": 59, "650 nm": 60}, "permittivity_at_633_nm": {"ε1": 17, "ε2": 38}, "interband_ε2": {"0.5 eV": 1.7, "0.75 eV": 4.5, "1 eV": 13, "1.25 eV": 22, "1.5 eV": 30, "2 eV": 37, "3 eV": 30, "5 eV": 6.9}, "colour_CIELAB": {"L*": 82, "a*": 0, "b*": 0, "C*": 1}, "sunlight_absorbed_by_an_opaque_piece_percent": 43, "daylight_through_a_10_nm_film_percent": 11, "width_of_hyperbolic_range_eV": 0.0, "absorption_of_a_small_sphere_in_water_um2_per_um3": {"400 to 700 nm": 7.4, "700 to 1350 nm": 1.7}, "mean_interband_ε2_from_800_to_2500_nm": 15}, "structure": {"cell": {"a": 3.726, "b": 3.911, "c": 4.14}, "sites": [["Hf", "1a", 0, 0, 0], ["Ni", "1d", 0.5, 0, 0.5], ["Rh", "1f", 0.5, 0.5, 0], ["Au", "1g", 0, 0.5, 0.5]], "relaxed_in": "r²SCAN", "starting_structure": "a calculated one from the Alexandria database"}, "ground_state": {"method": "r²SCAN", "program": "dft", "energy_above_hull_meV_per_atom": 0, "magnetic_order": "none"}, "notes_on_the_results": {"notes": ["The free electrons' plasma energy is 2.49 eV (2.3 along a, 2.5 along b and 2.7 along c). The plasmon is given for light polarised along c, where the crystal conducts best. That polarisation's ε₁ first rises through zero at 0.45 eV, but with an ε₂ of 8.2 that is too damped to count as a plasmon. The lowest zero that is sharp, or has little loss, is the plasmon at 13.47 eV. By axis, the lowest plasmons are: 7.68 eV (a zero at 0.39 eV is too damped) along a, none under 8 eV (a zero at 0.41 eV is too damped) along b and none under 8 eV (a zero at 0.45 eV is too damped) along c.", "Up to 8 eV, the mean ε₂ of the transitions between bands has local peaks of 39 at 1.9 eV and 5.9 at 7.3 eV. For light polarised along c, the ε₂ of the transitions between bands is already over 1 at 0.3 eV, the lowest energy that is looked at, so no onset is given. But it falls under 1 higher up. Counting only energies below 5 eV, it stays there longest from 0.33 eV, and that stretch ends at 0.61 eV. A clear window, in which it stays under 1 just above the plasmon, is looked for only where the plasmon lies under 5 eV.", "At 633 nm, depending on the polarisation, it reflects 56% along a, 60% along b and 62% along c, a contrast of 6 points.", "The absorption of a small sphere of it in water has no strong, clear peak between 0.5 and 5 eV, but rises to 72 μm² per μm³ by 5 eV. The sphere's plasmon needs ε₁ near −3.5 and a small ε₂.", "From 2.19 eV to 3.06 eV, ε₁ is negative for one polarisation and positive for another, and that is the widest of several such stretches. But to count as hyperbolic it has to be larger in size than ε₂ in both, and no such range is 0.05 eV wide. Within that stretch it comes nearest at 2.40 eV, where ε is 16 + 34i along a, 16 + 30i along b and −7.2 + 30i along c."]}, "run_times": {"this_property": ["r²SCAN single point with independent-particle optics (4 atoms, 1,008 k-points, 504-point k-mesh for the optics, 76 bands, k·p interpolation between the k-points): 66 s on 4 vCPUs (AMD EPYC)."]}}